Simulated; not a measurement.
{"formula": "SrMg2ZnF8", "space_group": "Cmmm", "property": "elastic stiffness", "method": {"name": "r²SCAN, from the stresses under strains of about 1% with the atoms relaxed, at 0 K", "program": "dft", "known_error": "In our tests of r²SCAN on semiconductors and insulators without moments, the bulk modulus was typically 6% from the measured one (167 crystals), and the shear modulus 4%, mostly too high (57)."}, "notes": ["The constants are the independent ones, in Voigt's notation, with x along a and y in the plane of a and b.", "The first three moduli are a polycrystal's, as Hill's means of Reuss's and Voigt's bounds, and they give the sound speeds and the Debye temperature. The hydrostatic bulk modulus is a single crystal's, in the limit of zero pressure. The minimum conductivity is Cahill's estimate of what vibrations alone would carry in the same solid fully disordered, at high temperature, and isn't the crystal's.", "An elastically stable crystal can still have unstable vibrations.", "The remaining notes are on the crystal's structure and ground state.", "The gap of a halide in r²SCAN is typically 25 to 35% too narrow, by our tests."], "caution": "Some of these results are doubtful; see the notes after them.", "structure": {"cell": {"a": 6.798, "b": 7.033, "c": 6.505}, "sites": [["Sr", "2a", 0, 0, 0], ["Mg", "4l", 0, 0.5, 0.2646], ["Zn", "2d", 0, 0, 0.5], ["F", "4i", 0, 0.3326, 0], ["F", "4j", 0, 0.3049, 0.5], ["F", "8o", 0.2128, 0, 0.2849]], "relaxed_in": "r²SCAN", "starting_structure": "a calculated one from the Alexandria database"}, "values": {"bulk_modulus_GPa": 89.4, "shear_modulus_GPa": 33.7, "young_modulus_GPa": 89.8, "poisson_ratio": 0.33, "elastically_stable": true, "elastic_constants_GPa": {"C11": 189, "C12": 20.7, "C13": 87.3, "C22": 175, "C23": 34.4, "C33": 164, "C44": 14.5, "C55": 51.7, "C66": 14.0}, "density_g_per_cm3": 3.78, "hydrostatic_bulk_modulus_GPa": 88.6, "bulk_modulus_bounds_GPa": [88.6, 90.3], "shear_modulus_bounds_GPa": [25.6, 41.7], "universal_anisotropy_index": 3.2, "bulk_over_shear_modulus": 2.66, "young_moduli_along_x_y_z_GPa": [143, 167, 120], "linear_compressibilities_along_x_y_z_per_TPa": [3.19, 4.67, 3.43], "longitudinal_sound_speed_km_per_s": 5.96, "transverse_sound_speed_km_per_s": 2.99, "mean_sound_speed_km_per_s": 3.35, "debye_temperature_K": 425, "minimum_lattice_thermal_conductivity_W_per_m_K": 1.2}, "ground_state": {"method": "r²SCAN", "program": "dft", "energy_above_hull_meV_per_atom": 92, "magnetic_order": "none"}, "notes_on_the_results": {"notes": ["The crystal is so anisotropic that its polycrystal's shear modulus, and what follows from that, is only a rough guide."]}, "run_times": {"this_property": ["r²SCAN relaxation in a fixed cell for the elastic constants, 6 runs (12 atoms, 108 k-points): from 8 s (5 steps) to 13 s (4 steps) on 16 vCPUs (AMD EPYC), summing to 61 s.", "r²SCAN relaxation in a fixed cell for the elastic constants (12 atoms, 108 k-points, 2 steps): 12 s on 4 vCPUs (AMD EPYC).", "Together these used 17 vCPU-minutes."]}}